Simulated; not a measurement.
{"formula": "Ba4PbS5", "space_group": "I4", "property": "relaxed structure and formation energy", "method": {"name": "r²SCAN+rVV10", "program": "dft"}, "notes": ["A learned potential took the relaxation's first steps, and DFT finished it. No distortion of lower symmetry was looked for, except any that an order of spins or orbitals brings, so the crystal may be unstable against one.", "The values with spin–orbit coupling rest on a further run, with no atom moved. All the others leave it out. In our tests on four compounds of Pb, formation energies lay 0.12 eV per atom below measured enthalpies on average without the coupling, and 0.03 below with it.", "The hull is built from a list of measured and predicted phases of these elements, in the same method. Most of those were relaxed by a learned potential and then loosely by DFT, which in a few left the potential's cell as it was.", "Without spin–orbit coupling, which lowers free atoms of Tl, Pb, Bi and Po, the cohesive energy is too high.", "A label such as S1 counts that element's sites, in the structure's order.", "The formation energy is relative to bcc Ba, fcc Pb and orthorhombic S₈.", "Our list of phases has no other structure of this formula, so none was compared.", "The gap in r²SCAN+rVV10 is typically 20 to 30% too narrow, by our tests."], "structure": {"cell": {"a": 9.964, "c": 6.353}, "sites": [["Ba", "8c", 0.1004, 0.2985, 0], ["Pb", "2a", 0, 0, 0.4791], ["S", "2a", 0, 0, 0.0476], ["S", "8c", 0.0975, 0.2948, 0.4992]], "relaxed_in": "r²SCAN+rVV10", "before_relaxation": {"source": "a calculated one from the Alexandria database", "space_group": "I4", "cell": {"a": 10.069, "c": 6.422}, "sites": [["Ba", "8c", 0.1011, 0.2988, 0], ["Pb", "2a", 0, 0, 0.475], ["S", "2a", 0, 0, 0.0448], ["S", "8c", 0.0976, 0.2948, 0.4991]]}}, "values": {"formation_energy_eV_per_atom": -2.09, "energy_above_hull_meV_per_atom": 4, "cohesive_energy_eV_per_atom": 4.83, "band_gap_eV": 2.55, "gap_is_direct": false, "least_direct_gap_eV": 2.77, "density_g_per_cm3": 4.83, "volume_Å3_per_atom": 31.54, "magnetic_order": "none", "formation_energy_with_spin_orbit_eV_per_atom": -2.067, "band_gap_with_spin_orbit_eV": 2.54, "least_direct_gap_with_spin_orbit_eV": 2.61, "dimensions_of_bonding": 3, "is_polar": true, "nearest_neighbours_Å": {"Pb–S": 2.74, "Ba–S": 3.15}, "neighbours": {"Ba": "6 S at 3.15 to 3.22 Å [BaS₆ octahedron, angles 84 to 95°]", "Pb": "5 S (1 at 2.74 and 4 at 3.10 Å) [PbS₅ square pyramid; 1 more S at 3.61 Å]", "S1": "1 Pb at 2.74 Å and 4 Ba at 3.15 Å", "S2": "1 Pb at 3.10 Å and 5 Ba at 3.15 to 3.22 Å"}, "lowest_mixture_of_other_formulas": [{"formula": "Ba3PbS4", "space_group": "Cmcm", "share_of_atoms": 0.8, "formation_energy_eV_per_atom": -2.004, "structure_is_by_analogy": true}, {"formula": "BaS", "space_group": "Fm-3m", "share_of_atoms": 0.2, "formation_energy_eV_per_atom": -2.448, "structure_is_from": "the Materials Project"}], "energy_above_that_mixture_meV_per_atom": 4}, "notes_on_the_results": {"notes": ["Through its 6 S, Ba shares edges with 9 Ba and 2 Pb, and corners with 5 Ba (Ba–S–Ba 169 to 178°) and 2 Pb. Through its 5 S, Pb shares edges with 8 Ba, and corners with 8 Ba.", "The relaxed crystal is itself among the listed phases, one from Alexandria.", "No moments survive from a start with parallel spins.", "The band gap is indirect, from the zone-boundary point k = (0.5, 0, 0.5) to the zone-boundary point k = (1, 0, 0). The least direct gap lies at the zone-boundary point k = (0.5, 0.5, 0). Here k is in the reciprocal axes of the conventional cell."], "on_the_method": {"known_error": "On compounds with a large volume per atom in our tests, it missed measured formation enthalpies by 0.06 eV per atom and volumes by 1.7% on average. Its competing phases and elements may have used any of our builds. Put on one zero, their energies agreed within 0.13 meV per atom in nine of ten, but about one magnetic run in fifty ended in another state."}}, "run_times": {"relaxation_and_ground_state": ["The learned potential PET-MAD, first guess at the structure, which DFT may not use (10 atoms): 26 s on 4 vCPUs (AMD EPYC).", "r²SCAN+rVV10 single point, 3 runs (10 atoms): from 10 s (3×3×3 k-mesh) to 13 s (32 k-points, spin-polarised) on 4 vCPUs, summing to 34 s.", "r²SCAN+rVV10 relaxation (10 atoms, 32 k-points, 6 steps): 13 s on 4 vCPUs (AMD EPYC).", "r²SCAN+rVV10 single point with band energies (10 atoms, 32 k-points, bands at 46 k-points): 6 s on 16 vCPUs (AMD EPYC).", "r²SCAN+rVV10 single point with band energies (10 atoms, 32 k-points, bands at 41 k-points): 41 s on 4 vCPUs (Intel Xeon).", "r²SCAN+rVV10+SOC single point with band energies (10 atoms, 3×3×3 k-mesh, bands at 8 k-points): 5 s on 16 vCPUs (AMD EPYC).", "Together these used 11 vCPU-minutes."]}}